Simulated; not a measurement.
{"formula": "Y4RuBi", "space_group": "C2/c", "property": "electric field gradients and quadrupole couplings", "method": {"name": "r²SCAN", "program": "dft", "known_error": "In our tests on 74 crystals, none a known magnet or with a U, 83 quadrupole couplings lay typically 10% from the measured ones, but small ones can be far off, and in four salts with nearly degenerate d orbitals Fe's Mössbauer splittings were mostly 1.6 to 3 times too large."}, "notes": ["The gradients are for atoms at rest. Vzz is the tensor's principal value of largest size. A coupling is the size of eQVzz/h, for the isotope's tabulated quadrupole moment Q (Stone, IAEA, INDC(NDS)-0833, 2021, and for Bi arXiv:2503.19488). A site's number counts its element's sites in the structure's order. The gradients are calculated with harder PAW data than usual, which can change the gradients at elements other than Bi by about a tenth.", "Spin–orbit coupling is left out, which can move the gradients at and beside Bi. In our tests it moved some heavy elements' by next to nothing, and Bi's in Bi₂Se₃ by over half.", "The gradients are those of the magnetic state, whose order, uneven filling of the orbitals or slight distortion can give a site a gradient or an asymmetry that the structure's symmetry forbids. Where it makes a site's atoms differ, the largest is given. An NQR line leaves out the hyperfine field of that order, which would split it."], "caution": "Some of these results are doubtful; see the notes after them.", "values": {"sites": {"Y1": {"Vzz_1e21_V_per_m2": -4.99, "asymmetry": 0.63}, "Y2": {"Vzz_1e21_V_per_m2": -2.64, "asymmetry": 0.5}, "Ru": {"Vzz_1e21_V_per_m2": -10.1, "asymmetry": 0.12, "isotope": "101Ru", "quadrupole_coupling_size_MHz": 112, "highest_NQR_line_MHz": 33.5}, "Bi": {"Vzz_1e21_V_per_m2": 29.1, "asymmetry": 0.14, "Vzz_axis": "at 77° to its shortest bond (to Y)", "isotope": "209Bi", "quadrupole_coupling_size_MHz": 297, "highest_NQR_line_MHz": 49.3}}}, "structure": {"cell": {"a": 9.063, "b": 13.478, "c": 6.239, "beta": 115.37}, "sites": [["Y", "8f", 0.109, 0.1689, 0.0698], ["Y", "8f", 0.2256, 0.4306, 0.3414], ["Ru", "4e", 0, 0.0002, 0.25], ["Bi", "4e", 0, 0.627, 0.25]], "relaxed_in": "r²SCAN", "starting_structure": "a calculated one from the Alexandria database"}, "ground_state": {"method": "r²SCAN", "program": "dft", "energy_above_hull_meV_per_atom": 50, "magnetic_order": "ferromagnetic", "kind_of_order_is_decided_in_this_method": false}, "notes_on_the_results": {"notes": ["By Löwdin's projections, Bi's p orbital along the axis of Vzz holds 1.27 electrons, and the two across it 1.32 each on average. These counts move charge from anions to cations, so they compare only between sites with like neighbours, and to about 0.03 electron. In our tests an imbalance of under 0.2 electron followed the gradient poorly.", "At Y1, Y2 and Ru, a coarser mesh of k-points may change the gradient by up to a quarter, or by 0.04 × 10²¹ V/m² where it is small.", "The remaining notes are on the crystal's structure and ground state.", "The magnetic order is undecided, since no order with opposed spins was tried. DFT often gives a metal weak moments that the real one lacks, so this one's may not be real."]}, "run_times": {"this_property": ["r²SCAN single point with electric field gradients (12 atoms, 528 k-points, spin-polarised, 800 eV cutoff): 27 min on 32 vCPUs (Intel Xeon).", "r²SCAN single point with electric field gradients (12 atoms, 288 k-points, spin-polarised, 800 eV cutoff): 21 min on 16 vCPUs (AMD EPYC).", "r²SCAN single point (12 atoms, 288 k-points, spin-polarised): 10 min on 16 vCPUs (AMD EPYC).", "Together these used 23 vCPU-hours."]}}